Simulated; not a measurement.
{"formula": "PuCu2Si2", "space_group": "I4/mmm", "property": "a calculation that gave no result", "of": {"calculation": "a slab", "settings": {"faces": 3, "most_electrons": 2100, "hybrid_electrons": 1200, "states": true, "thickness": 12, "hybrid": false}, "face": "(1 0 3)"}, "method": {"name": "a slab, for the crystal as relaxed in r²SCAN", "program": "dft"}, "notes": ["The remaining notes are on the crystal's structure and ground state.", "A partly filled 5f shell has several states in r²SCAN, and a calculation can end in one that is up to 0.1 eV per atom above the lowest, with another gap and another ranking of the magnetic orders. In our tests, r²SCAN's volumes for metals with moments on plutonium ran from 6% too small to 10% too large.", "The ground state's moments on plutonium are the spins alone, without the orbital moments that spin–orbit coupling brings. The real moments on plutonium, and their order, may be quite different, and in many such metals they vanish.", "DFT can miss strong correlation in the 5f bands of plutonium, so the real states at the Fermi level may be quite different.", "r²SCAN can give a metal moments that are too large, or that the real one lacks, and can choose the wrong order."], "caution": "The crystal's structure or ground state is in some doubt; see the notes after the results.", "structure": {"cell": {"a": 4.011, "c": 9.839}, "sites": [["Pu", "2a", 0, 0, 0], ["Cu", "4d", 0, 0.5, 0.25], ["Si", "4e", 0, 0, 0.3804]], "relaxed_in": "r²SCAN", "starting_structure": "a calculated one from the Materials Project"}, "ground_state": {"method": "r²SCAN", "program": "dft", "energy_above_hull_meV_per_atom": 0, "magnetic_order": "antiferromagnetic"}, "notes_on_the_results": {"notes": ["The slab of (1 0 3) gave no values. A run needed more time or memory than it was given.", "The remaining notes are on the crystal's structure and ground state.", "Spin–orbit coupling takes the ground state's density of states at the Fermi level from 0.34 to 0.51 per eV per atom. So large a change may come from a sharp peak, and is then unreliable."]}, "run_times": {"this_calculation": ["The learned potential PET-OMat, first guess at the structure, which DFT may not use (20 atoms): 7 s on 4 vCPUs (AMD EPYC).", "The learned potential PET-OMat, screening and relaxations of candidate slabs, 4 runs: from 57 s (at most 96 atoms, 1 face) to 3.1 min (at most 96 atoms, 7 faces) on 16 vCPUs (AMD EPYC), summing to 7.0 min.", "r²SCAN relaxation in a fixed cell, 2 runs (60 atoms, 25 k-points, spin-polarised, cell with vacuum, 5 steps): 51 to 55 min each on 16 vCPUs (Intel Xeon).", "r²SCAN relaxation in a fixed cell, 2 runs (spin-polarised, cell with vacuum): 2.1 h (60 atoms, 25 k-points, 4 steps) and 3.0 h (40 atoms, 35 k-points, 5 steps) on 32 vCPUs.", "r²SCAN single point, with its SCF unconverged, 6 runs (60 atoms, 49 k-points, spin-polarised, cell with vacuum): 30 min to 3.1 h each on 32 vCPUs, summing to 6.8 h.", "r²SCAN single point, with its SCF unconverged (40 atoms, 70 k-points, spin-polarised, cell with vacuum): 90 min on 16 vCPUs (Intel Xeon).", "r²SCAN single point, out of memory, 3 runs (60 atoms, 49 k-points, spin-polarised, cell with vacuum): 3 s each on 32 vCPUs (Intel Xeon), summing to 9 s.", "r²SCAN relaxation in a fixed cell, with its SCF unconverged, 2 runs (spin-polarised, cell with vacuum): 24 min (40 atoms, 35 k-points) and 59 min (60 atoms, 25 k-points) on 16 vCPUs (Intel Xeon).", "r²SCAN relaxation in a fixed cell, with its SCF unconverged, 2 runs (80 atoms, 20 k-points, spin-polarised, cell with vacuum): 73 to 94 min each on 32 vCPUs (Intel Xeon).", "r²SCAN single point (40 atoms, 70 k-points, spin-polarised, cell with vacuum): 93 min on 32 vCPUs (AMD EPYC).", "r²SCAN single point (20 atoms, 630 k-points, spin-polarised): 6.6 min on 16 vCPUs (AMD EPYC).", "r²SCAN relaxation in a fixed cell, out of memory (80 atoms, 20 k-points, spin-polarised, cell with vacuum): 5 s on 32 vCPUs (Intel Xeon).", "Together these used 596 vCPU-hours."]}}